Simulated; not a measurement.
{"formula": "LaTe", "space_group": "Fm-3m", "property": "the elastic constants, and the bulk, shear and Young's moduli", "method": {"name": "small strains, starting from the crystal as relaxed in rev-vdW-DF2", "program": "VASP 6.6.1", "run_in": "rev-vdW-DF2", "as_run": ["VASP strained the relaxed crystal, in rev-vdW-DF2."], "in_general": "The cell is strained slightly along each independent direction, its atoms are relaxed, and the elastic constants are read from the stresses, in the ground state's own method and magnetic order. The moduli are Hill's means for a dense polycrystal at 0 K. They say how a perfect crystal gives at first, and nothing of when it yields or breaks. Our DFT code, VASP or ABINIT gives the forces and stresses, and our own scripts fit the constants to them. Outside our DFT code they also relax the atoms, and they correct VASP's stress for its cutoff."}, "notes": ["VASP strained the relaxed crystal, in rev-vdW-DF2."], "caution": "Some of these results are doubtful; see the notes after them.", "structure": {"cell": {"a": 6.445}, "sites": [["La", "4a", 0, 0, 0], ["Te", "4b", 0.5, 0.5, 0.5]], "relaxed_in": "rev-vdW-DF2", "starting_structure": "a measured one from the Crystallography Open Database"}, "values": {"bulk_modulus_in_GPa": 59, "shear_modulus_in_GPa": 23, "Young's_modulus_in_GPa": 61}, "notes_on_the_results": {"notes": ["Elastic constants in GPa (atoms relaxed under strains of about 2%): C₁₁ = 155, C₁₂ = 11.4, C₄₄ = 7.8.", "A polycrystal, by Hill's mean: bulk modulus 59.1 GPa, shear modulus 22.8 GPa, Young's modulus 60.5 GPa, Poisson's ratio 0.33. The crystal is so anisotropic that the mean is only a rough guide, since Reuss's and Voigt's bounds put the shear modulus between 12.2 and 33.3 GPa."]}, "run_times": {"this_calculation": ["The learned potential PET-OMat, finite-difference Hessian to precondition DFT's relaxation, 2 runs (2 atoms): 2 s each on 4 vCPUs (AMD EPYC).", "VASP, rev-vdW-DF2 relaxation in a fixed cell for the elastic constants, 2 runs (2 atoms, 18×18×18 k-mesh, 1 step): 81 s to 2.1 min each on 16 vCPUs (AMD EPYC).", "Together these used 55 vCPU-minutes."]}}